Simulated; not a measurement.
{"formula": "AgTiSnS4", "space_group": "Imma", "property": "magnetic moments under pressure", "method": {"name": "r²SCAN, from cells of slightly less and more volume with the shape and atoms relaxed, at 0 K", "program": "dft", "known_error": "In our tests of r²SCAN on three strongly magnetic metals, the net moment's fall with pressure was within 12% of the measured one in two of them, but three times too small in YFe₂, and in 29 crystals whose d ln m/d ln V was 1 or more, another meta-GGA found no magnetic order in half, and typically differed by a factor of two in the rest."}, "notes": ["The values leave out spin–orbit coupling."], "caution": "Some of these results are doubtful; see the notes after them.", "structure": {"cell": {"a": 7.266, "b": 7.645, "c": 10.758}, "sites": [["Ag", "4e", 0, 0.25, 0.637], ["Ti", "4c", 0.25, 0.25, 0.25], ["Sn", "4a", 0, 0, 0], ["S", "8h", 0, 0.0282, 0.2425], ["S", "8i", 0.2473, 0.25, 0.0242]], "relaxed_in": "r²SCAN", "starting_structure": "a calculated one, made by putting other elements into a structure from the Materials Project or the Crystallography Open Database and relaxing it with the learned potential PET-OMat"}, "values": {"log_moment_slope_with_log_volume": null, "hydrostatic_bulk_modulus_GPa": 72.8}, "ground_state": {"method": "r²SCAN", "program": "dft", "energy_above_hull_meV_per_atom": 0, "magnetic_order": "antiferromagnetic"}, "notes_on_the_results": {"notes": ["With 2% less and more volume (steps of 0.02 in ln V), and the shape and atoms relaxed, in the same magnetic order, the pressure changes by +1.53 and −1.39 GPa, which is a bulk modulus of 72.8 GPa. Each 1% of volume changes a by 0.43%, b by 0.34% and c by 0.23%.", "The integral of the spin density's size, which is 0.07 μB per atom, changes by +0.86% when squeezed and by −1.63% when stretched. Those make no single slope, as where the spin state changes. The squeezed side alone gives a d ln m/d ln V of −0.43 and the stretched side −0.81, and neither counts as a result.", "The remaining notes are on the crystal's structure and ground state.", "Only some starts reach its moments, and DFT often gives such a metal moments that the real one lacks, so this one's may not be real."]}, "run_times": {"this_property": ["r²SCAN relaxation in a fixed cell, 6 runs (28 atoms, 150 k-points, spin-polarised): from 76 s (2 steps) to 2.6 min (4 steps) on 16 vCPUs (AMD EPYC), summing to 11 min."]}}